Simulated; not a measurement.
{"formula": "CrN6H18I7", "space_group": "C2/m", "property": "electric field gradients and quadrupole couplings", "method": {"name": "r²SCAN+U+rVV10 (U = 1 eV on Cr)", "program": "dft", "known_error": "In our tests on 74 crystals, none a known magnet or with a U, 83 quadrupole couplings lay typically 10% from the measured ones, but small ones can be far off, and in four salts with nearly degenerate d orbitals Fe's Mössbauer splittings were mostly 1.6 to 3 times too large."}, "notes": ["The gradients are for atoms at rest. Vzz is the tensor's principal value of largest size. A coupling is the size of eQVzz/h, for the isotope's tabulated quadrupole moment Q (Stone, IAEA, INDC(NDS)-0833, 2021). A site's number counts its element's sites in the structure's order.", "Spin–orbit coupling is left out, which can move the gradients at and beside I. In our tests it moved some heavy elements' by next to nothing, and Bi's in Bi₂Se₃ by over half.", "The gradients are those of the magnetic state, whose order, uneven filling of the orbitals or slight distortion can give a site a gradient or an asymmetry that the structure's symmetry forbids. Where it makes a site's atoms differ, the largest is given. An NQR line leaves out the hyperfine field of that order, which would split it.", "Our tests had no ²H, and no ¹⁴N in a molecule. Where water or a CH₃, NH₃ or NH₄ group turns, a measured coupling is an average, and can be far smaller.", "The remaining notes are on the crystal's structure and ground state.", "In our tests on oxides, the gap in r²SCAN with a U missed measured ones by 0.5 eV on average, and was about as often too wide as too narrow.", "With spin–orbit coupling a gap in r²SCAN+U+rVV10 is usually too narrow, so it needn't be nearer the real one than the gap without.", "r²SCAN+U+rVV10 can choose the wrong magnetic order, or give one to a crystal that really has none."], "caution": "The crystal's structure or ground state is in some doubt; see the notes after the results.", "values": {"sites": {"Cr": {"Vzz_1e21_V_per_m2": -1.13, "asymmetry": 0.17, "isotope": "53Cr", "quadrupole_coupling_size_MHz": 4.08, "highest_NQR_line_MHz": 2.05}, "N1": {"Vzz_1e21_V_per_m2": -4.49, "asymmetry": 0.2, "isotope": "14N", "quadrupole_coupling_size_MHz": 2.22, "highest_NQR_line_MHz": 1.78}, "N2": {"Vzz_1e21_V_per_m2": -4.54, "asymmetry": 0.11, "isotope": "14N", "quadrupole_coupling_size_MHz": 2.25, "highest_NQR_line_MHz": 1.74}, "H1": {"Vzz_1e21_V_per_m2": 3.07, "asymmetry": 0.06, "isotope": "2H", "quadrupole_coupling_size_MHz": 0.212, "highest_NQR_line_MHz": 0.162}, "H2": {"Vzz_1e21_V_per_m2": 3.27, "asymmetry": 0.05, "isotope": "2H", "quadrupole_coupling_size_MHz": 0.226, "highest_NQR_line_MHz": 0.173}, "H3": {"Vzz_1e21_V_per_m2": 3.19, "asymmetry": 0.06, "isotope": "2H", "quadrupole_coupling_size_MHz": 0.22, "highest_NQR_line_MHz": 0.168}, "H4": {"Vzz_1e21_V_per_m2": 3.41, "asymmetry": 0.05, "isotope": "2H", "quadrupole_coupling_size_MHz": 0.235, "highest_NQR_line_MHz": 0.18}, "H5": {"Vzz_1e21_V_per_m2": 3.39, "asymmetry": 0.05, "isotope": "2H", "quadrupole_coupling_size_MHz": 0.234, "highest_NQR_line_MHz": 0.179}, "I1": {"Vzz_1e21_V_per_m2": 147, "asymmetry": 0.04, "Vzz_axis": "along a (towards a neighbouring I)", "isotope": "127I", "quadrupole_coupling_size_MHz": 2440, "highest_NQR_line_MHz": 732}, "I2": {"Vzz_1e21_V_per_m2": 116, "asymmetry": 0.15, "Vzz_axis": "towards a neighbouring I", "isotope": "127I", "quadrupole_coupling_size_MHz": 1922, "highest_NQR_line_MHz": 574}, "I3": {"Vzz_1e21_V_per_m2": 67.2, "asymmetry": 0.15, "Vzz_axis": "along a (towards a neighbouring I)", "isotope": "127I", "quadrupole_coupling_size_MHz": 1117, "highest_NQR_line_MHz": 334}, "I4": {"Vzz_1e21_V_per_m2": 21.0, "asymmetry": 0.53, "Vzz_axis": "at 85° to the line to its nearest atom, an H", "isotope": "127I", "quadrupole_coupling_size_MHz": 350, "highest_NQR_line_MHz": 99.8}}}, "structure": {"cell": {"a": 15.929, "b": 7.78, "c": 9.446, "beta": 121.93}, "sites": [["Cr", "2a", 0, 0, 0], ["N", "4i", 0.1422, 0, 0.0443], ["N", "8j", 0.0437, 0.1923, 0.1803], ["H", "4i", 0.1948, 0, 0.1699], ["H", "8j", 0.014, 0.2682, 0.839], ["H", "8j", 0.0929, 0.2761, 0.1783], ["H", "8j", 0.0774, 0.1511, 0.301], ["H", "8j", 0.1585, 0.1044, -0.0024], ["I", "2d", 0, 0.5, 0.5], ["I", "4i", 0.1021, 0, 0.6262], ["I", "4i", 0.3116, 0, 0.4864], ["I", "4i", 0.3339, 0, 0.9575]], "relaxed_in": "r²SCAN+U+rVV10 (U = 1 eV on Cr)", "starting_structure": "a calculated one from the Materials Project"}, "ground_state": {"method": "r²SCAN+U+rVV10", "program": "dft", "energy_above_hull_meV_per_atom": 18, "magnetic_order": "ferromagnetic", "kind_of_order_is_decided_in_this_method": false}, "notes_on_the_results": {"notes": ["By Löwdin's projections, I1's p orbital along the axis of Vzz holds 1.06 electrons, and the two across it 1.98 each on average; I2's p orbital along the axis of Vzz holds 1.20 electrons, and the two across it 1.96 each on average; I3's p orbital along the axis of Vzz holds 1.48 electrons, and the two across it 1.94 each on average. These counts move charge from anions to cations, so they compare only between sites with like neighbours, and to about 0.03 electron. In our tests such counts followed large changes of a gradient, but not always those of about 10%.", "The remaining notes are on the crystal's structure and ground state.", "The magnetic order is undecided, since the lowest states are too close to rank with confidence. The spins lie 7.8 Å or more apart and hardly couple, so they would be paramagnetic at all but the lowest temperatures."]}, "run_times": {"this_property": ["r²SCAN+U+rVV10 single point with electric field gradients (32 atoms, 108 k-points, spin-polarised): 46 s on 16 vCPUs (AMD EPYC).", "r²SCAN+U+rVV10 single point (32 atoms, 108 k-points, spin-polarised): 62 s on 16 vCPUs (AMD EPYC).", "Together these used 29 vCPU-minutes."]}}